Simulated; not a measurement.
{"formula": "AcMg2Au", "space_group": "Cmcm", "property": "Bader charges", "method": {"name": "r²SCAN, with Bader's analysis of the density", "program": "our DFT code", "known_error": "In our tests on over 100 crystals, our DFT code's and VASP's mean charges of an element differed by 0.01 e in the median, and by about 0.3 e at most, in perchlorates, where our DFT code's match a calculation with all the electrons."}, "notes": ["A Bader charge is not an oxidation state: in a salt it's usually smaller, and in an alloy it also counts how the atoms share the space.", "Our own script averages the atoms' charges, and gives any maximum of the density on a bond between two like atoms of a non-metal or metalloid to those atoms.", "Electrons between the atoms, as in an electride, count as an atom's unless the density has a maximum there.", "The values leave out spin–orbit coupling."], "structure": {"cell": {"a": 4.6, "b": 11.074, "c": 8.258}, "sites": [["Ac", "4c", 0, 0.0557, 0.25], ["Mg", "8f", 0, 0.342, 0.0569], ["Au", "4c", 0, 0.7699, 0.25]], "relaxed_in": "r²SCAN", "starting_structure": "a calculated one from the Open Quantum Materials Database"}, "values": {"mean_charges_e": {"Ac": 1.27, "Mg": 0.95, "Au": -3.17}, "mean_basin_volumes_Å3": {"Ac": 31.6, "Mg": 13.7, "Au": 46.2}}, "ground_state": {"method": "r²SCAN", "program": "our DFT code", "energy_above_hull_meV_per_atom": 0, "magnetic_order": "none"}, "run_times": {"this_property": ["Our DFT code, r²SCAN single point with Bader charges (8 atoms, 480 k-points): 22 s on 4 vCPUs (AMD EPYC)."]}}